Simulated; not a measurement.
{"formula": "V3CrGa2N2", "space_group": "P3m1", "property": "magnetic moments under pressure", "method": {"name": "r²SCAN, from cells of slightly less and more volume with the shape and atoms relaxed, at 0 K", "program": "dft", "known_error": "In our tests of r²SCAN on three strongly magnetic metals, the net moment's fall with pressure was within 12% of the measured one in two of them, but three times too small in YFe₂, and in 29 crystals whose d ln m/d ln V was 1 or more, another meta-GGA found no magnetic order in half, and typically differed by a factor of two in the rest."}, "notes": ["The remaining notes are on the crystal's structure and ground state.", "r²SCAN can give a metal moments that are too large, or that the real one lacks, and can choose the wrong order."], "caution": "The crystal's structure or ground state is in some doubt; see the notes after the results.", "values": {"log_moment_slope_with_log_volume": 3.04, "hydrostatic_bulk_modulus_GPa": 160}, "structure": {"cell": {"a": 2.873, "c": 13.051}, "sites": [["V", "1a", 0, 0, 0], ["V", "1a", 0, 0, 0.3241], ["V", "1b", "1/3", "2/3", 0.4961], ["Cr", "1b", "1/3", "2/3", 0.8191], ["Ga", "1a", 0, 0, 0.6573], ["Ga", "1b", "1/3", "2/3", 0.162], ["N", "1c", "2/3", "1/3", 0.4093], ["N", "1c", "2/3", "1/3", 0.9058]], "relaxed_in": "r²SCAN", "starting_structure": "a calculated one from the Open Quantum Materials Database"}, "ground_state": {"method": "r²SCAN", "program": "dft", "energy_above_hull_meV_per_atom": 47, "magnetic_order": "antiferromagnetic"}, "notes_on_the_results": {"notes": ["With 2% less and more volume (steps of 0.02 in ln V), and the shape and atoms relaxed, in the same magnetic order, the pressure changes by +3.38 and −3.03 GPa, which is a bulk modulus of 160 GPa. Each 1% of volume changes a by 0.36% and c by 0.28%.", "The integral of the spin density's size, which is 0.78 μB per atom, changes by −5.74% when squeezed and by +6.41% when stretched, so d ln m/d ln V is 3.04.", "The remaining notes are on the crystal's structure and ground state.", "In its magnetic order, a distortion strains the crystal by up to 1.2% and shifts atoms by up to 0.07 Å, which is averaged out in the structure that is given."]}, "run_times": {"this_property": ["r²SCAN relaxation in a fixed cell, 7 runs (16 atoms, 480 k-points, spin-polarised): from 80 s to 3.9 min (both of those: 4 steps) on 16 vCPUs, summing to 15 min."]}}